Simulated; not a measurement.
{"property": "capture of carriers at a defect's level", "host": "monoclinic HfO₂", "formula": "HfO2", "space_group": "P2_1/c", "defect": "an interstitial Ir", "symbol": "Ir_i", "level": "(+4/+3)", "series": ["Capture at the levels of Ir_i in monoclinic HfO₂", "Capture at the (+4/+3) level of Ir_i in monoclinic HfO₂, alone and with a neighbouring defect", "Capture at the (+4/+3) level of interstitials in monoclinic HfO₂", "Capture at the (+4/+3) level of interstitial Ir, in several hosts"], "method": "Every value is calculated by DFT, and not measured, in our plane-wave PAW DFT code. Each is under its method's name: the screened hybrid HSE06; DD-r²SCAN, which is r²SCAN with a share of 1/ε∞ = 0.22 of unscreened exact exchange; the middle-range hybrid HISS; or plain r²SCAN, whose gap is too narrow. The cell has 144 sites, on r²SCAN's lattice, with one mean-value k-point and smooth cutoffs centred on 510 eV (HSE06 and HISS) and 570 eV (DD-r²SCAN and r²SCAN). Each charge's start came from a search of many sites, shapes and spins in r²SCAN and HSE06. HSE06 relaxed those starts. To find two states that a downhill path joins, one charge's structure is then given the other charge and relaxed. Each method relaxed both states at those spins, and followed each along the line through the minima, with closed shells kept unpolarised. Lower electronic states were searched for at both minima's structures, and not at the other points. The points take a looser SCF tolerance than the default, which moved a test's energy by under 0.2 meV. Where the carrier leaves its orbital on the defect, the difference of the two curves is extended as a straight line. Levels have Kumagai and Oba's correction (Phys. Rev. B 89, 195205), and count from that method's own band edges. The ions beyond the cell are added, as a second vibration that a point charge displaces, to the relaxation energies, Huang–Rhys factors, light, barriers and cross-sections. Cross-sections follow Alkauskas, Yan and Van de Walle (Phys. Rev. B 90, 075202), on each method's anharmonic curves. All take HSE06's electron–phonon coupling with the bands within 26 meV of the edge, uncorrected for the cell's charge, and a point charge's Sommerfeld factor at HSE06's harmonic mean mass. That analysis is by our own code. There is no spin–orbit coupling, dispersion term, vibrational entropy or narrowing of the gap by vibrations.", "lab_check": {"result": "This kind missed most of the marks that were set before it was compared with measurements. Only its levels passed. The figures are HSE06's, mostly for Si, Ge and GaN, and no gate oxide or silicon nitride was checked.", "levels": "Passed in HSE06 and DD-r²SCAN, and missed in the other two. 55 of 57 were found, and missed by 0.13 eV on average (10% of the gap), and by up to 0.67. DD-r²SCAN's missed by 0.13, HISS's by 0.18 and r²SCAN's by 0.28. Differences within a host missed by 0.14 eV, which is 90% of their mean size, though those over 0.2 eV had the right sign in 93% of pairs. The only three in oxides (Ga₂O₃ and ZnO) were all about 0.4 eV too shallow (34 to 71% of their depth). HSE06's gaps of GaN and AlN are 8% too narrow, and the other hybrids' 5 to 16% too wide. Oxides' gaps may be further off.", "relaxation_energies": "Missed. 20 were too large by 0.17 eV on average (53% of the measured mean), as an offset and not a factor, and the other hybrids' were larger still. In GaN about 0.07 eV of that comes from how the measured ones are defined. Changes within a host were good to 28%, and those over 0.1 eV had the right sign in 96% of pairs. Ten phonon energies were 37% too low, largely as they leave out the ions beyond the cell.", "light": "Missed. All 16 energies were too low, by 0.45 eV on average (17%; DD-r²SCAN's missed by 12% and HISS's by 11%) and by up to 1.3 in ZnO, though changes over 0.2 eV within a host all had the right sign. Ten widths in GaN were within 11% on average, but their order was unreliable.", "cross_sections": "Missed badly. 30 of 44 got a value. The 16 that release under three times their relaxation energy were off by a median factor of 10, and by up to 10⁵. The other 14 were off by a median factor of about 6,000, and by up to 10¹⁰ or more, nearly all too low, as were all 7 at attractive centres.", "barriers": "Missed. The cross-sections' own had a value for only 11, which missed by 0.02 eV on average, or as much as their size. Of the 16 classical barriers on the curves, 8 were under 0.1 eV, and the rest were 0.12 to 2.3 eV. So a high barrier or a small cross-section here doesn't show that the real capture is slow."}, "known_error": "A random sample, of 69 levels of 25 defects, was repeated in HSE06 in a cell about twice as large, at one k-point. In gaps over 2 eV the levels moved by 0.3% of the gap on average, the relaxation energies by 1.5% of their mean and the barriers by 5% of theirs. In narrower gaps those were 1.3%, 7% and 27%, the last mostly in a few cases. Cross-sections typically moved under twofold, but at worst by over 10⁵ (in Ge). By the later, fuller set of those repeats, about one in nine distances between the minima, and one in seven Huang–Rhys factors, moved by 10% or more. Searching 26 crossings in all coordinates changed their barriers by about 20% of their mean, and lowered 5 by over 0.1 eV. In a small cell, VASP's HSE06 repeated 172 sums of the two relaxation energies to 0.3% of their mean in the wider gaps, and to 0.5% in the narrower. In one more it ended in another electronic state, and was 55% higher. A barrier that rests on an extended curve is rough. Searching 47 defects again, with three times the random moves, found a state that was over 0.1 eV lower at 5 of their 154 stable charges (3%), all in oxides.", "definitions": "Q is the mass-weighted distance along the straight line from the higher charge's minimum (x = 0) to the lower's (x = 1). A charge's relaxation energy is its energy at the other's structure above its own minimum. Its phonon energy is from the cell's curvature along Q about that minimum, and its Huang–Rhys factor counts the phonons in its relaxation. A barrier on the curves is the least classical energy at which the two states meet, with the carrier at its band's edge. Tunnelling or a crossing off the line can make a real activation energy far lower, and a repulsive centre's field adds to it. Marcus's is (released − λ)²/4λ, for the mean relaxation energy λ, where the two are within twofold. A capture is inverted if it releases more than the final charge's relaxation energy. Light's energies are vertical ones, between the level and that band's edge. They're given where they lie in the gap and both charges keep the carrier on the defect, and don't show that it glows. A width is at half height, for a Gaussian. It takes one vibration along the line for all those in the cell, and so is narrower than they would give wherever soft and stiff ones both take part. A cross-section is for direct capture by many phonons alone, into one final structure, and is the coefficient over √(3kT/m), with the density-of-states mass. It leaves out capture through excited or hydrogen-like states, other vibrations, Auger capture and light, so a real one can be far larger. The carrier is taken to be in its band, though many oxides trap holes by themselves. A host's atom between the sites, with an empty site beside it, has sometimes just swung aside by about 1 Å, with its bonds whole. A small v is a vacancy.", "notes_with_values_in_HSE06_unless_they_name_another_method": ["In this host HSE06 traps a hole with no defect, about 0.11 eV from its band's edge. So a defect binds one only by as much as its level is deeper than that.", "Some of these results are doubtful; see the notes after them."], "band_gap_eV": {"HSE06": 5.72, "DD-r²SCAN": 6.58, "HISS": 6.58, "r²SCAN": 4.59}, "level_above_valence_band_eV": {"HSE06": 0.79, "DD-r²SCAN": 1.2, "HISS": 1.21, "r²SCAN": 0.25}, "distance_between_the_minima_u½Å": {"HSE06": 1.84, "DD-r²SCAN": 1.85, "HISS": 1.85, "r²SCAN": 1.78}, "longest_move_of_an_atom_Å": {"HSE06": 0.07, "DD-r²SCAN": 0.07, "HISS": 0.07, "r²SCAN": 0.07}, "part_of_each_relaxation_energy_from_ions_beyond_the_cell_eV": 0.28, "states": [{"charge": 4, "net_spin_μB": 1, "structure_in_HSE06": "One Ir lies between the sites, with 6 O at 1.95 to 2.09 Å and 2 Hf at 2.63 Å. Of the host's other atoms, these have drawn apart: O–Hf from 2.16 to 2.84 Å and O–Hf from 2.16 to 2.84 Å.", "relaxation_energy_eV": {"HSE06": 0.84, "DD-r²SCAN": 0.87, "HISS": 0.92, "r²SCAN": 0.72}, "phonon_energy_meV": {"HSE06": 38, "DD-r²SCAN": 39, "HISS": 40, "r²SCAN": 36}, "Huang_Rhys_factor": {"HSE06": 18.0, "DD-r²SCAN": 19.0, "HISS": 19.0, "r²SCAN": 16.0}}, {"charge": 3, "net_spin_μB": 0, "structure_in_HSE06": "One Ir lies between the sites, with 6 O at 2.02 to 2.14 Å and 2 Hf at 2.60 Å.", "relaxation_energy_eV": {"HSE06": 0.87, "DD-r²SCAN": 0.89, "HISS": 0.94, "r²SCAN": 0.78}, "phonon_energy_meV": {"HSE06": 37, "DD-r²SCAN": 38, "HISS": 39, "r²SCAN": 36}, "Huang_Rhys_factor": {"HSE06": 19.0, "DD-r²SCAN": 19.0, "HISS": 20.0, "r²SCAN": 17.0}}], "electron_capture": {"reaction": "Ir_i(+4) + e⁻ → Ir_i(+3)", "centre": "attractive", "energy_released_eV": {"HSE06": 4.93, "DD-r²SCAN": 5.38, "HISS": 5.37, "r²SCAN": 4.33}, "barrier_on_the_curves_eV": {"HSE06": "over 2.5", "DD-r²SCAN": "over 2.5", "HISS": "over 2.5", "r²SCAN": "over 2.5"}, "Marcus's_barrier_eV": {"HSE06": "over 2.5", "DD-r²SCAN": "over 2.5", "HISS": "over 2.5", "r²SCAN": "over 2.5"}, "emitted_light_eV": {"HSE06": 4.06, "DD-r²SCAN": 4.49, "HISS": 4.43, "r²SCAN": 3.55}, "its_width_at_0_K_eV": {"HSE06": 0.51, "DD-r²SCAN": 0.51, "HISS": 0.53, "r²SCAN": 0.49}, "absorbed_light_that_frees_the_carrier_eV": {"DD-r²SCAN": 6.26, "HISS": 6.29}, "doubts_on_the_cross_section": "In HSE06 the capture releases over three times its relaxation energy, where one vibration gives far too little, and other routes usually take over. The coupling along the line is very weak, as it is where symmetry forbids it, so other vibrations, or a band just past the edge, may carry the capture. An attractive centre often captures much faster through its hydrogen-like states.", "direct_multiphonon_cross_section_at_300_K_cm²": {"HSE06": "under 1e-24", "DD-r²SCAN": "under 1e-24", "HISS": "under 1e-24", "r²SCAN": "under 1e-24"}, "in_HSE06": {"coupling_eV_per_u½Å": 0.0001, "coupling_taken_at": "Ir_i(+3)", "Sommerfeld_factor_at_300_K": 42.0}}, "hole_capture": {"reaction": "Ir_i(+3) + h⁺ → Ir_i(+4)", "centre": "repulsive", "energy_released_eV": {"HSE06": 0.79, "DD-r²SCAN": 1.2, "HISS": 1.21, "r²SCAN": 0.25}, "barrier_on_the_curves_eV": {"HSE06": 0.0, "DD-r²SCAN": 0.03, "HISS": 0.02, "r²SCAN": 0.08}, "Marcus's_barrier_eV": {"HSE06": 0.0, "DD-r²SCAN": 0.03, "HISS": 0.02, "r²SCAN": 0.08}, "emitted_light_eV": {"DD-r²SCAN": 0.32, "HISS": 0.28}, "absorbed_light_that_frees_the_carrier_eV": {"HSE06": 1.66, "DD-r²SCAN": 2.09, "HISS": 2.15, "r²SCAN": 1.03}, "doubts_on_the_cross_section": "A point charge overstates the repulsion of so heavy or weakly screened a carrier.", "direct_multiphonon_cross_section_at_300_K_cm²": {"HSE06": 5e-22, "DD-r²SCAN": 2.8e-22, "HISS": 3.2e-22, "r²SCAN": 2.2e-23}, "its_range_among_the_hybrids_in_decades": 0.3, "in_HSE06": {"coupling_eV_per_u½Å": 0.025, "coupling_taken_at": "Ir_i(+4)", "Sommerfeld_factor_at_300_K": 6.2e-08, "coefficient_at_300_K_cm³_per_s": 3.3e-15, "cross_section_cm²": {"150 K": 4e-24, "450 K": 4.5e-21}, "its_activation_energy_near_300_K_eV": 0.15}}, "agreement_between_methods": {"the_level_lies": {"in the gap's lower half": "HSE06, DD-r²SCAN, HISS and r²SCAN"}, "the_lower_barrier_on_the_curves_is": {"the hole's": "HSE06, DD-r²SCAN, HISS and r²SCAN"}, "the_electron's_capture_is": {"inverted": "HSE06, DD-r²SCAN, HISS and r²SCAN"}, "the_hole's_capture_is": {"not inverted": "HSE06 and r²SCAN", "inverted": "DD-r²SCAN and HISS"}, "range_of_λ_among_the_hybrids_as_percent_of_its_mean": 9}, "atoms_in_HSE06": {"orbital_that_takes_the_carrier": "By Löwdin's projections at x = 0.5 and one k-point, which can make like atoms differ, it has 59% on Ir1 (mostly d), 8% on O1 (mostly p), 8% on O2 (mostly p), 5% on O3 (mostly p) and 5% on O4 (mostly p), and 1% on the half of the atoms that is furthest from the defect.", "bonds_and_near_distances_that_change_most_Å_from_+4_to_+3": ["O6–Hf5 2.845 → 2.768", "O5–Hf4 2.845 → 2.769", "O1–Ir1 1.945 → 2.016", "O2–Ir1 1.945 → 2.016", "O4–Ir1 1.974 → 2.027", "O3–Ir1 1.974 → 2.026"], "columns": "atom | place at x = 0, in Å from the defect's middle | move to x = 1, in Å | moments at x = 0 and 1, in μB | Bader charges likewise", "nearest_atoms": ["Ir1 | 0.00 0.00 0.00 | 0.00 0.00 0.00 | 0.62 0.00 | 1.64 1.28", "O1 | 0.02 -0.83 1.76 | -0.02 -0.03 0.06 | 0.09 0.00 | -1.21 -1.26", "O2 | -0.02 0.83 -1.76 | 0.02 0.03 -0.06 | 0.09 0.00 | -1.21 -1.26", "O3 | 0.54 -1.69 -0.86 | 0.03 -0.04 -0.02 | 0.06 0.00 | -1.22 -1.26", "O4 | -0.54 1.69 0.86 | -0.03 0.04 0.02 | 0.06 0.00 | -1.22 -1.26", "O5 | -1.85 -0.99 0.00 | -0.03 -0.03 0.02 | 0.01 0.00 | -1.26 -1.29", "O6 | 1.85 0.99 0.00 | 0.03 0.03 -0.02 | 0.01 0.00 | -1.26 -1.29", "Hf1 | 1.95 -0.27 -1.75 | -0.04 0.01 0.00 | 0.00 0.00 | 2.70 2.70", "Hf2 | -1.95 0.27 1.75 | 0.04 -0.01 0.00 | 0.00 0.00 | 2.70 2.70", "Hf3 | 1.33 -2.50 1.09 | -0.03 0.04 -0.01 | 0.01 0.00 | 2.77 2.77", "Hf4 | -4.00 -2.45 1.15 | 0.02 0.01 -0.01 | 0.00 0.00 | 2.76 2.76", "Hf5 | 4.00 2.45 -1.15 | -0.02 -0.01 0.01 | 0.00 0.00 | 2.76 2.76"]}, "curves_in_HSE06": {"columns": "x | Q in u½Å | the cell's energy in eV above its own minimum, of Ir_i(+4) | of Ir_i(+3). Brackets mark a point that the curve leaves out, as one charge's electrons are changing their state there or before it, and a dash one that wasn't obtained.", "points": ["-2.02 | -3.71 | 2.610 | 5.599", "-1.50 | -2.76 | 1.409 | 3.786", "-1.00 | -1.83 | 0.608 | 2.381", "-0.49 | -0.91 | 0.145 | 1.312", "0.00 | 0.00 | 0.000 | 0.581", "0.25 | 0.46 | 0.036 | 0.325", "0.50 | 0.92 | 0.143 | 0.143", "0.75 | 1.38 | 0.318 | 0.036", "1.00 | 1.84 | 0.559 | 0.000", "1.50 | 2.75 | 1.214 | 0.137", "2.04 | 3.76 | (1.892) | 0.594", "2.61 | 4.80 | – | 1.393", "3.21 | 5.91 | – | 2.591"]}, "host_crystal": {"primitive_cell_Å": ["5.1136 0.0000 -0.0068", "0.0000 5.1816 0.0000", "-0.8647 0.0000 5.2237"], "supercell_matrix": [[-1, 2, -1], [1, 2, 1], [2, -1, -1]], "nearest_image_Å": 12.4, "means_over_directions_in_r²SCAN": {"optical_permittivity": 4.55, "static_permittivity": 17.6, "mean_longitudinal_optical_phonon_meV": 83}, "masses_of_one_band_and_valley_in_HSE06": {"electron": {"density_of_states": 1.6, "harmonic_mean": 1.3}, "hole": {"density_of_states": 3.1, "harmonic_mean": 2.7}}}, "notes_on_the_results": {"notes_with_values_in_HSE06_unless_they_name_another_method": ["When the search's Ir_i(+4), which is 0.16 eV above the lowest, was given an electron, it relaxed to a state 0.11 eV above the lowest Ir_i(+3).", "In HSE06, DD-r²SCAN, HISS and r²SCAN the charge correction of Ir_i(+4) is large or fits poorly, so the level is less sure.", "In HISS the charge correction of Ir_i(+3) is large or fits poorly, so the level is less sure."]}, "run_times": ["HSE06 relaxation and search for lower electronic states in our DFT code, 4 runs (145 atoms): 29 to 56 s each on one H200.", "HSE06 in our DFT code: both charges' relaxations, the points of both curves, and the searches for lower electronic states (145 atoms): 287 s on one H200.", "HSE06 relaxation of the perfect supercell, and band edges in the primitive cell, in our DFT code (144 atoms): 19 s on one H200.", "HSE06 electron–phonon couplings with the band edges in our DFT code (145 atoms): 171 s on one H200.", "DD-r²SCAN in our DFT code: both charges' relaxations, the points of both curves, and the searches for lower electronic states (145 atoms): 385 s on one H200.", "DD-r²SCAN relaxation of the perfect supercell, and band edges in the primitive cell, in our DFT code (144 atoms): 26 s on one H200.", "HISS in our DFT code: both charges' relaxations, the points of both curves, and the searches for lower electronic states (145 atoms): 367 s on one H200.", "HISS relaxation of the perfect supercell, and band edges in the primitive cell, in our DFT code (144 atoms): 49 s on one H200.", "r²SCAN in our DFT code: both charges' relaxations, the points of both curves, and the searches for lower electronic states (145 atoms): 1,375 s on 32 vCPUs (Intel Xeon).", "r²SCAN relaxation of the perfect supercell, and band edges in the primitive cell, in our DFT code (144 atoms): 21 s on 32 vCPUs (AMD EPYC)."]}